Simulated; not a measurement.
{"property": "hyperfine couplings of a paramagnetic defect, as ESR and ENDOR would see them", "host": "silicon", "formula": "Si", "defect": "Ga on a site of Si next to a vacancy of Si", "symbol": "Ga_Si–v_Si", "charge": 0, "spin_S": "1/2", "method": "Every coupling is calculated by DFT, and not measured, in the plane-wave PAW program VASP 6.6.1 (a patched build), with the tensors as in Szász, Hornos, Marsman and Gali (Phys. Rev. B 88, 075202). Each is under its method's name: the screened hybrid HSE06; DD-PBE0, an unscreened hybrid with a share of 1/ε∞ = 0.089 of exact exchange (with ε∞ from HSE06 in our DFT code); the meta-GGA r²SCAN; or the GGA PBEsol. With less exact exchange a trapped carrier tends to spread further. The cell has 216 sites, on r²SCAN's lattice from our DFT code, with the Γ point alone, a cutoff of 280 eV and the PAW files Ga_GW and Si_GW. The starting structure and the spin came from an earlier search over sites, shapes and spins, in r²SCAN and HSE06 in our DFT code. HSE06 relaxed it at that spin, aiming at forces under 0.05 eV/Å. Each method was then made self-consistent at that one structure and spin, from HSE06's orbitals. To show the one k-point's error, which is probably smaller in the hybrids, PBEsol was also run on a 2×2×2 Monkhorst–Pack mesh. It leaves out the frozen core's polarisation at Ga and Si. No quadrupole coupling is given for Ga, as the field gradient there depends too much on the PAW file or on spin–orbit coupling. The calculation is scalar-relativistic, with no spin–orbit coupling, and so has no g shift and no orbital term. It has no vibrations either. Nuclear spins, moments and abundances are from EasySpin's table, after Stone (IAEA INDC(NDS)-0658 and 0650).", "lab_check": "For nuclei other than transition-metal guests' own, the method passed its check against 73 measured couplings of 45 centres: HSE06's median error in a coupling's size was 7%, with 65 within 30%. DD-PBE0's was 7%, r²SCAN's 10% and PBEsol's 19%. HSE06's median error in 16 measured quadrupole couplings' sizes was 8%, and 58 of 71 centres had the point group of their source's model. Signs weren't checked, and many of the measured values were read from abstracts or from others' tables. Another 8 measured centres have no finished calculation.", "known_error": "In tests in HSE06 on a few centres, the largest coupling of the atom with the most spin changed by up to 7% in a cell twice as large (5 centres, in SiC, AlN, Si₃N₄ and HfO₂), by up to 3% with a higher cutoff and finer grids (9 centres), and by under 1% when relaxed further (10). In the first two of those tests, weaker couplings changed by up to 11% and 6%. All of those were at the Γ point. For five more centres in smaller cells of InGaZnO₄, In₂O₃ and ZnO, three of them at a mean-value point, the higher cutoff and finer grids changed none by over 4%. In narrower gaps the spin reaches further, and the errors are larger: for Se⁺ in Si, in PBEsol, 512 sites on a mesh changed the nearest Si's coupling by about 20%, and a weaker one by over a factor of two. Each PAW file was tested on a few small radicals or free ions, against all-electron X2C in PySCF in the same functional, with the coupling's operator by our own code. Each isotope below has VASP's error in a for the worst test with s-like spin, and for the worst with pure p or d spin, whose a comes from polarisation alone, where there was such a test. Those errors are percentages of the all-electron HSE06 value, and a positive one lies on the side away from zero. With p or d spin, much of r²SCAN's and PBEsol's difference from HSE06 in a is this error in the core's treatment, so b and the atoms' spins compare the functionals more fairly. The field gradients weren't tested in that way. Quadrupole couplings of B, Zn, Ga, Ge and In may be somewhat off. Searching 61 defects again, with three times the random moves, found a lower state at 7 of their 183 stable charges (4%).", "definitions": "Couplings are for H = S·A·I, with the state's whole spin S, and include the sign of the isotope's magnetic moment. The isotropic part a is the contact term. The axial part b is half of the dipolar principal value of largest size, so an axial tensor has a + 2b along its axis and a − b across it. At g = 2, 28.0 MHz splits a line by 1 mT. Vzz is the electric field gradient's principal value of largest size, and η is |Vxx − Vyy|/|Vzz|. In the methods other than HSE06, b and Vzz are from the principal values whose axes lie nearest to HSE06's. An atom's spin is the net spin, in electrons, of all the space that is nearer to it than to any other atom, so a vacancy's is shared among its neighbours. The parts by angular momentum are those within its PAW sphere, which misses much of a diffuse orbital and can take in some of a neighbour's. Places are in Å from the defect's middle. They and the axes are in the Cartesian frame of the primitive cell below. A small v is a vacancy.", "structure_in_HSE06": {"in_words": "One Ga lies on a 4-fold site of Si, with 3 Si at 2.37 to 2.38 Å. A 4-fold site of Si is empty, 2.58 Å from the Ga.", "atoms_as_element_x_y_z_spin": ["Ga 0.74 -0.75 0.75 0.00", "Si -2.07 -0.41 -1.86 0.05", "Si -2.07 1.86 0.41 0.05", "Si -0.83 -2.01 2.01 0.01", "Si 2.01 0.83 1.99 0.00", "Si 2.01 -1.99 -0.83 0.00", "Si 0.66 2.12 -2.12 0.52"]}, "spin_on_all_atoms_by_element": {"HSE06": {"Ga": 0.0, "Si": 1.0}, "DD-PBE0": {"Ga": 0.0, "Si": 1.0}, "r²SCAN": {"Ga": 0.0, "Si": 1.0}, "PBEsol": {"Ga": 0.01, "Si": 0.99}, "PBEsol on the mesh": {"Ga": 0.01, "Si": 0.99}}, "isotopes": {"⁶⁹Ga": {"I": "3/2", "γ/2π_MHz/T": 10.248, "Q_barn": 0.171, "natural_abundance_percent": 60.108, "tests_on_radicals": {"with s-like spin": {"all_electron_a_in_HSE06_MHz": 1783, "VASP's_error_percent": {"HSE06": 1, "r²SCAN": -4, "PBEsol": 1}}, "with pure p spin": {"all_electron_a_in_HSE06_MHz": -310, "VASP's_error_percent": {"HSE06": 6, "r²SCAN": 39, "PBEsol": 2}}, "VASP's_error_in_b_in_HSE06_percent": 3}}, "²⁹Si": {"I": "1/2", "γ/2π_MHz/T": -8.465, "natural_abundance_percent": 4.6832, "tests_on_radicals": {"with s-like spin": {"all_electron_a_in_HSE06_MHz": -416, "VASP's_error_percent": {"HSE06": 1, "r²SCAN": -5, "PBEsol": 2}}, "with pure p spin": {"all_electron_a_in_HSE06_MHz": -145, "VASP's_error_percent": {"HSE06": 3, "r²SCAN": -15, "PBEsol": 8}}, "VASP's_error_in_b_in_HSE06_percent": -1}}}, "about_the_shells": "No symmetry was imposed on the runs. The approximate point group has those of the crystal's operations that keep the nearby atoms within 0.07 Å (0.2 Å in a flexible network, if its bonds match), and the main spins and their couplings within 15%, in HSE06 or on a mesh if one was run. Spins and tensors are averaged over it, since the supercell and its k-point often have less symmetry than the defect. Where they split like nuclei by more than that, the group found is too low. A shell is the nuclei of one element that lie about as far from the defect's middle and whose principal values match within about 5% of the largest, by symmetry or by chance. Its values are their mean, and its place, neighbours and axis are those of one of them. Only the defect's own atoms, those with the most spin and the most strongly coupled are given, and none that lies nearly as close to the defect's image in the next cell. The values are for one frozen structure, whose spin can be gathered on fewer atoms than ESR finds. A real centre that hops or tunnels between like distortions shows their average, and one on another of the host's sites may differ.", "approximate_point_group": "Cs", "shells": [{"nucleus": "⁶⁹Ga", "count": 1, "role": "the defect's own", "caution": "Some of these results are doubtful; see the notes after them.", "place_Å": "0.74 -0.75 0.75", "from_the_nearest_atom_with_the_most_spin_Å": 4.06, "neighbours": "3 Si at 2.37 to 2.38 Å", "spin_on_each_atom": {"HSE06": 0.002, "DD-PBE0": 0.004, "r²SCAN": 0.002, "PBEsol": 0.008, "PBEsol on the mesh": 0.007}, "spin_in_its_sphere_in_HSE06": {"d": 0.002}, "isotropic_a_MHz": {"HSE06": -5.85, "DD-PBE0": -5.63, "r²SCAN": -3.22, "PBEsol": -3.9, "PBEsol on the mesh": -2.04}, "axial_b_MHz": {"HSE06": 3.08, "DD-PBE0": 3.56, "r²SCAN": 3.71, "PBEsol": 4.24, "PBEsol on the mesh": 2.85}, "principal_values_in_HSE06_MHz": [-10.9, -6.93, 0.31], "axis_of_b_in_HSE06": "0.99 0.11 -0.11", "notes_on_the_results": {"caution": ["Between the one k-point and the mesh, PBEsol differs by over a third in this shell's largest hyperfine coupling, so every method is rough there."]}}, {"nucleus": "²⁹Si", "count": 1, "role": "the one with the most spin in HSE06", "place_Å": "0.66 2.12 -2.12", "neighbours": "3 Si at 2.34 to 2.35 Å", "spin_on_each_atom": {"HSE06": 0.521, "DD-PBE0": 0.467, "r²SCAN": 0.506, "PBEsol": 0.378, "PBEsol on the mesh": 0.397}, "spin_in_its_sphere_in_HSE06": {"s": 0.037, "p": 0.172, "d": -0.002}, "isotropic_a_MHz": {"HSE06": -307, "DD-PBE0": -269, "r²SCAN": -331, "PBEsol": -234, "PBEsol on the mesh": -242}, "axial_b_MHz": {"HSE06": -54.9, "DD-PBE0": -49.6, "r²SCAN": -53.6, "PBEsol": -40.0, "PBEsol on the mesh": -41.5}, "principal_values_in_HSE06_MHz": [-417, -252, -251], "axis_of_b_in_HSE06": "0.59 0.57 -0.57"}, {"nucleus": "²⁹Si", "count": 2, "place_Å": "-2.07 1.86 0.41", "from_the_nearest_atom_with_the_most_spin_Å": 3.73, "neighbours": "3 Si at 2.37 to 2.44 Å", "spin_on_each_atom": {"HSE06": 0.046, "DD-PBE0": 0.048, "r²SCAN": 0.046, "PBEsol": 0.051, "PBEsol on the mesh": 0.06}, "spin_in_its_sphere_in_HSE06": {"s": 0.006, "p": 0.011, "d": 0.002}, "isotropic_a_MHz": {"HSE06": -58.1, "DD-PBE0": -59.4, "r²SCAN": -69.9, "PBEsol": -64.4, "PBEsol on the mesh": -83.2}, "axial_b_MHz": {"HSE06": -4.01, "DD-PBE0": -4.18, "r²SCAN": -4.15, "PBEsol": -4.29, "PBEsol on the mesh": -4.76}, "principal_values_in_HSE06_MHz": [-66.1, -55.0, -53.1], "axis_of_b_in_HSE06": "0.61 -0.51 -0.60"}, {"nucleus": "²⁹Si", "count": 2, "place_Å": "3.35 2.12 -4.84", "from_the_nearest_atom_with_the_most_spin_Å": 3.83, "neighbours": "4 Si at 2.35 to 2.36 Å", "spin_on_each_atom": {"HSE06": 0.036, "DD-PBE0": 0.036, "r²SCAN": 0.036, "PBEsol": 0.034, "PBEsol on the mesh": 0.035}, "spin_in_its_sphere_in_HSE06": {"s": 0.003, "p": 0.013, "d": 0.001}, "isotropic_a_MHz": {"HSE06": -27.4, "DD-PBE0": -25.3, "r²SCAN": -30.0, "PBEsol": -23.4, "PBEsol on the mesh": -26.8}, "axial_b_MHz": {"HSE06": -4.76, "DD-PBE0": -4.65, "r²SCAN": -4.77, "PBEsol": -4.12, "PBEsol on the mesh": -4.14}, "principal_values_in_HSE06_MHz": [-36.9, -23.1, -22.2], "axis_of_b_in_HSE06": "0.58 0.58 -0.58"}, {"nucleus": "²⁹Si", "count": 1, "place_Å": "0.63 4.83 -4.83", "from_the_nearest_atom_with_the_most_spin_Å": 3.83, "neighbours": "4 Si at 2.36 Å", "spin_on_each_atom": {"HSE06": 0.033, "DD-PBE0": 0.033, "r²SCAN": 0.033, "PBEsol": 0.031, "PBEsol on the mesh": 0.031}, "spin_in_its_sphere_in_HSE06": {"s": 0.003, "p": 0.012, "d": 0.001}, "isotropic_a_MHz": {"HSE06": -25.2, "DD-PBE0": -23.2, "r²SCAN": -27.3, "PBEsol": -21.3, "PBEsol on the mesh": -23.6}, "axial_b_MHz": {"HSE06": -4.28, "DD-PBE0": -4.17, "r²SCAN": -4.29, "PBEsol": -3.72, "PBEsol on the mesh": -3.75}, "principal_values_in_HSE06_MHz": [-33.7, -21.3, -20.5], "axis_of_b_in_HSE06": "0.61 0.56 -0.56"}, {"nucleus": "²⁹Si", "count": 2, "place_Å": "-3.46 -1.94 -0.71", "from_the_nearest_atom_with_the_most_spin_Å": 5.95, "neighbours": "4 Si at 2.35 to 2.37 Å", "spin_on_each_atom": {"HSE06": 0.023, "DD-PBE0": 0.024, "r²SCAN": 0.024, "PBEsol": 0.024, "PBEsol on the mesh": 0.024}, "spin_in_its_sphere_in_HSE06": {"s": 0.002, "p": 0.009}, "isotropic_a_MHz": {"PBEsol": -13.9, "PBEsol on the mesh": -19.3}, "axial_b_MHz": {"HSE06": -3.16, "DD-PBE0": -3.25, "r²SCAN": -3.23, "PBEsol": -3.33, "PBEsol on the mesh": -2.8}, "principal_values_in_HSE06_MHz": [-22.1, -12.8, -12.4], "axis_of_b_in_HSE06": "0.62 0.62 -0.48"}, {"nucleus": "²⁹Si", "count": 2, "place_Å": "4.71 6.20 -0.75", "from_the_nearest_atom_with_the_most_spin_Å": 5.91, "neighbours": "4 Si at 2.36 Å", "spin_on_each_atom": {"HSE06": 0.015, "DD-PBE0": 0.016, "r²SCAN": 0.016, "PBEsol": 0.016, "PBEsol on the mesh": 0.015}, "spin_in_its_sphere_in_HSE06": {"s": 0.001, "p": 0.006}, "isotropic_a_MHz": {"HSE06": -11.1, "DD-PBE0": -11.2, "r²SCAN": -12.7, "PBEsol": -13.1, "PBEsol on the mesh": -14.4}, "axial_b_MHz": {"HSE06": -1.96, "DD-PBE0": -1.99, "r²SCAN": -1.99, "PBEsol": -1.91, "PBEsol on the mesh": -1.63}, "principal_values_in_HSE06_MHz": [-15.0, -9.32, -8.93], "axis_of_b_in_HSE06": "0.62 0.63 0.46"}, {"nucleus": "²⁹Si", "count": 1, "place_Å": "-0.74 6.19 -6.19", "from_the_nearest_atom_with_the_most_spin_Å": 5.92, "neighbours": "4 Si at 2.36 Å", "spin_on_each_atom": {"HSE06": 0.013, "DD-PBE0": 0.013, "r²SCAN": 0.013, "PBEsol": 0.013, "PBEsol on the mesh": 0.013}, "spin_in_its_sphere_in_HSE06": {"s": 0.001, "p": 0.004}, "isotropic_a_MHz": {"HSE06": -10.6, "DD-PBE0": -11.0, "r²SCAN": -11.7, "PBEsol": -13.2, "PBEsol on the mesh": -11.8}, "axial_b_MHz": {"HSE06": -1.58, "DD-PBE0": -1.55, "r²SCAN": -1.55, "PBEsol": -1.38, "PBEsol on the mesh": -1.41}, "principal_values_in_HSE06_MHz": [-13.8, -9.24, -8.84], "axis_of_b_in_HSE06": "-0.51 0.61 -0.61"}], "agreement_between_methods": {"about": "Each is against HSE06. The overlap is 1 − Σ|s − s′|/Σ(|s| + |s′|) over all atoms, and is 1 where their spins are the same. The counts and the mean are over the shells above that have a principal value of 5 MHz or more in HSE06, and the mean is of the changes' sizes, in the principal value whose axis lies nearest to that of HSE06's largest.", "DD-PBE0": {"overlap_of_the_atoms'_spins": 0.95, "shells_with_the_same_sign_of_a": "8 of 8", "same_strongest_shell": true, "mean_change_in_the_largest_principal_value_percent": 4}, "r²SCAN": {"overlap_of_the_atoms'_spins": 0.97, "shells_with_the_same_sign_of_a": "8 of 8", "same_strongest_shell": true, "mean_change_in_the_largest_principal_value_percent": 10}, "PBEsol": {"overlap_of_the_atoms'_spins": 0.85, "shells_with_the_same_sign_of_a": "8 of 8", "same_strongest_shell": true, "mean_change_in_the_largest_principal_value_percent": 14}}, "host_crystal": {"space_group": "Fd-3m", "primitive_cell_Å": ["0.0000 2.7221 -2.7221", "-2.7221 -2.7221 0.0000", "0.0000 2.7221 2.7221"], "supercell_matrix": [[-3, -6, -3], [-3, 0, 3], [-3, 0, -3]], "nearest_image_Å": 16.3}, "run_times": ["a rough start in PBEsol or PBEsol+U, an HSE06 relaxation, and the couplings in HSE06 and then in the three other methods, and in PBEsol on a mesh, in VASP (215 atoms): 3,632 s on 32 vCPUs (AMD EPYC)."]}